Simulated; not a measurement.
{"formula": "Pu2Rh3Al", "space_group": "R-3m", "property": "relaxed structure and formation energy", "method": {"name": "r²SCAN", "program": "dft", "known_error": "On compounds of Pa to Cm in our tests, with or without rVV10, it missed over 50 measured formation enthalpies by 0.07 to 0.08 eV per atom and 147 volumes by 2.2% on average."}, "notes": ["A learned potential took the relaxation's first steps, and DFT finished it. No distortion of lower symmetry was looked for, except any that an order of spins or orbitals brings, so the crystal may be unstable against one.", "The values with spin–orbit coupling rest on a further run, with no atom moved and the spins started along c. All the others leave it out. With Pa to Cm we haven't tested the coupling's effect on the formation energy against measurement, and it can differ much between functionals and between programs.", "The hull is built from a list of measured and predicted phases of these elements, in the same method. Most of those were relaxed by a learned potential and then loosely by DFT, which in a few left the potential's cell as it was.", "In our tests the cohesive energies of 22 transition metals missed by 0.4 eV per atom on average, and a compound carries its elements' errors in proportion.", "In our tests the cohesive energies of Th to Cm missed by up to 1 eV per atom.", "The density takes Pu's mass number as 244.", "The states at the Fermi level are averaged over about 0.1 eV.", "A partly filled 5f shell has several states in r²SCAN, and a calculation can end in one that is up to 0.1 eV per atom above the lowest, with another gap and another ranking of the magnetic orders. In our tests, r²SCAN's volumes for metals with moments on plutonium ran from 6% too small to 10% too large.", "The moments on plutonium are the spins alone, without the orbital moment, which opposes the spin and is usually as large or larger. The real moments on plutonium, and their order, may be quite different, and in many such metals they vanish. With five 5f electrons plutonium's real moment is about 1 μB at most, and with six it is zero, so a larger spin here doesn't mean a larger real moment.", "Plutonium has no stable isotope, so this crystal is radioactive.", "DFT can miss strong correlation in the 5f bands of plutonium, so the real states at the Fermi level may be quite different.", "r²SCAN can give a metal moments that are too large, or that the real one lacks, and can choose the wrong order."], "caution": "Some of these results are doubtful; see the notes after them.", "structure": {"cell": {"a": 5.672, "c": 11.448}, "sites": [["Pu", "6c", 0, 0, 0.3754], ["Rh", "9d", 0.5, 0, 0.5], ["Al", "3a", 0, 0, 0]], "relaxed_in": "r²SCAN", "before_relaxation": {"source": "a guess, made by putting other elements into another crystal's structure, and relaxing or resizing it with learned potentials", "space_group": "R-3m", "cell": {"a": 5.58, "c": 11.696}, "sites": [["Pu", "6c", 0, 0, 0.3742], ["Rh", "9d", 0.5, 0, 0.5], ["Al", "3a", 0, 0, 0]]}}, "values": {"formation_energy_eV_per_atom": -0.839, "energy_above_hull_meV_per_atom": 0, "cohesive_energy_eV_per_atom": 5.24, "band_gap_eV": 0.0, "states_at_fermi_level_per_eV_per_atom": 0.64, "unenhanced_sommerfeld_coefficient_mJ_per_K2_per_mol_of_atoms": 1.52, "density_g_per_cm3": 12.87, "volume_Å3_per_atom": 17.72, "magnetic_order": "antiferromagnetic", "kind_of_order_is_decided_in_this_method": true, "net_moment_μB_per_formula_unit": 0.0, "formation_energy_with_spin_orbit_eV_per_atom": -0.862, "band_gap_with_spin_orbit_eV": 0.0, "states_at_fermi_level_with_spin_orbit_per_eV_per_atom": 0.65, "dimensions_of_bonding": 3, "is_polar": false, "nearest_neighbours_Å": {"Rh–Al": 2.51, "Pu–Pu": 2.85}, "neighbours": {"Pu": "4 Pu (1 at 2.85 and 3 at 3.41 Å), 9 Rh (3 at 2.90 and 6 at 3.17 Å) and 3 Al at 3.31 Å", "Rh": "2 Al at 2.51 Å (180° apart), 4 Rh at 2.84 Å and 6 Pu (2 at 2.90 and 4 at 3.17 Å) [icosahedron]", "Al": "6 Rh at 2.51 Å and 6 Pu at 3.31 Å [icosahedron]"}, "lowest_mixture_of_other_formulas": [{"formula": "PuRh", "space_group": "Cmcm", "share_of_atoms": 0.667, "formation_energy_eV_per_atom": -0.628, "structure_is_by_analogy": true}, {"formula": "RhAl", "space_group": "Pm-3m", "share_of_atoms": 0.333, "formation_energy_eV_per_atom": -1.167, "structure_is_from": "the Materials Project"}], "energy_above_that_mixture_meV_per_atom": -32}, "notes_on_the_results": {"notes": ["The formation energy is relative to distorted δ-Pu (not its usual form, antiferromagnetic in r²SCAN, unlike the real metal), fcc Rh and fcc Al.", "Learned potentials relaxed some other structures of this formula and put them higher, and DFT didn't calculate them, so one may still be lower. The nearest is in space group P6_3/mmc, and is estimated to lie about 25 meV per atom higher.", "The relaxed crystal is itself among the listed phases, one built by analogy with a form of Pu₂Rh₃Ga.", "In its magnetic order, a distortion strains the crystal by up to 0.9% and shifts atoms by up to 0.03 Å, which is averaged out in the structure that is given."]}, "run_times": {"relaxation_and_ground_state": ["The learned potential PET-OMat, first guess at the structure, which DFT may not use (6 atoms): 9 s on 4 vCPUs (Intel Xeon).", "r²SCAN single point, 8 runs (spin-polarised): from 18 s (6 atoms, 80 k-points) to 93 s (6 atoms, 10×10×10 k-mesh) on 4 vCPUs (Intel Xeon), summing to 5.3 min.", "r²SCAN single point, 11 runs (spin-polarised): from 12 s to 2.4 min (both of those: 12 atoms, 200 k-points, light settings) on 16 vCPUs, summing to 10 min.", "r²SCAN relaxation, 3 runs (spin-polarised): from 28 s (6 atoms, 500 k-points, 6 steps) to 6.3 min (12 atoms, 192 k-points, 8 steps) on 16 vCPUs, summing to 9.7 min.", "r²SCAN single point with band energies (12 atoms, 500 k-points, bands at 308 k-points, spin-polarised): 2.0 min on 16 vCPUs (Intel Xeon).", "r²SCAN single point with density of states (12 atoms, 108 k-points, 864-point k-mesh for the density of states, spin-polarised): 31 s on 16 vCPUs (Intel Xeon).", "r²SCAN+SOC single point with density of states (12 atoms, 108 k-points, 864-point k-mesh for the density of states): 13 min on 16 vCPUs (Intel Xeon).", "Together these used 9.8 vCPU-hours."]}}